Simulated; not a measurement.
{"material": "amorphous Si₃₁As₂₄Se₄₅", "nominal_atomic_percent": {"As": 24.0, "Se": 45.0, "Si": 31.0}, "how_its_cells_were_made": "A learned potential (a NEP) cooled 6 melts of about 100 atoms (starting temperature 1200 K) at 0.7 K/ps, under 0.3 GPa, and another, PET-MAD, annealed them. VASP, in r²SCAN+rVV10 without spin, then relaxed each glass's atoms and volume at 0 K. The melts were cooled under a load, which was chosen to bring six trial glasses near their measured densities. So fast a quench leaves more disorder than a real glass has, and the composition may really crystallise or unmix.", "cell": "Number 4 of 6. One cell's values scatter about the glass's.", "atoms_in_the_cell": {"As": 24, "Se": 45, "Si": 31}, "structure": {"method": "A learned potential's quench, last relaxed in r²SCAN+rVV10 by our DFT code.", "cubic_cell_side_angstrom": 14.131, "positions_angstrom": {"As": [[4.63, 0.51, 3.19], [7.5, 9.68, 5.62], [6.13, 3.77, 9.86], [0.04, 9.55, 5.62], [8.69, 5.34, 11.6], [1.23, 11.67, 8.12], [8.24, 12.12, 13.31], [1.75, 8.89, 2.12], [1.05, 7.83, 4.28], [8.79, 1.98, 7.21], [6.43, 1.74, 11.29], [0.88, 1.5, 13.15], [5.33, 0.83, 6.41], [10.09, 10.37, 13.51], [4.0, 9.64, 2.78], [11.97, 11.94, 13.95], [11.6, 13.65, 12.09], [0.61, 11.1, 2.05], [12.86, 2.94, 8.4], [4.65, 7.53, 3.88], [6.67, 7.95, 7.21], [6.41, 2.62, 7.75], [13.37, 5.06, 2.47], [8.25, 1.79, 13.02]], "Se": [[6.38, 0.19, 1.59], [4.04, 4.01, 4.95], [2.66, 13.41, 7.16], [3.88, 6.86, 10.76], [12.01, 12.33, 4.23], [7.44, 8.98, 1.69], [11.57, 6.84, 9.11], [9.13, 5.28, 7.66], [8.3, 6.31, 4.09], [2.56, 2.62, 8.88], [9.93, 0.73, 1.58], [8.56, 12.24, 10.89], [4.77, 2.43, 12.93], [2.86, 7.92, 7.43], [4.15, 10.53, 9.86], [1.48, 7.62, 13.22], [1.88, 12.45, 3.59], [13.57, 1.06, 2.66], [7.03, 1.97, 4.83], [3.21, 13.92, 10.85], [6.35, 13.16, 7.58], [4.78, 6.52, 0.4], [0.68, 5.47, 7.15], [10.54, 3.29, 4.08], [9.73, 4.99, 0.75], [2.46, 3.47, 1.75], [3.47, 12.87, 0.12], [8.61, 8.62, 10.61], [13.52, 0.64, 8.6], [0.99, 1.93, 5.5], [4.86, 9.68, 13.09], [6.25, 3.81, 1.97], [4.33, 10.69, 5.99], [12.03, 8.9, 2.32], [11.87, 6.61, 5.38], [9.46, 2.06, 9.57], [8.61, 13.14, 4.68], [11.87, 7.7, 12.46], [0.6, 4.92, 11.03], [11.81, 3.23, 12.1], [0.87, 11.59, 11.98], [9.89, 9.48, 5.42], [11.89, 10.55, 9.99], [10.17, 12.51, 7.72], [0.65, 8.55, 9.74]], "Si": [[1.92, 13.5, 12.69], [2.72, 13.85, 2.01], [11.94, 1.79, 1.25], [13.03, 7.21, 3.48], [5.26, 8.7, 0.99], [10.23, 7.02, 10.95], [2.35, 11.9, 10.24], [6.97, 8.18, 3.8], [1.38, 1.12, 7.6], [3.76, 7.69, 12.89], [10.14, 13.44, 13.91], [12.4, 4.54, 4.6], [10.24, 11.74, 5.51], [13.2, 10.4, 3.75], [9.73, 3.72, 12.96], [4.62, 8.42, 6.07], [11.34, 3.93, 1.99], [12.62, 1.32, 13.21], [4.35, 2.89, 2.91], [8.47, 4.13, 9.59], [3.11, 10.17, 7.86], [9.91, 10.42, 11.16], [7.43, 5.91, 6.16], [1.62, 6.94, 11.07], [8.46, 13.74, 6.88], [6.17, 3.92, 5.79], [13.77, 3.6, 6.27], [6.4, 2.15, 0.38], [1.3, 1.47, 1.37], [0.77, 4.06, 8.92], [12.6, 8.42, 10.38]]}}, "density": {"method": "The volume that VASP's r²SCAN+rVV10 gave after the learned potential's quench.", "known_error": "It was about 4% under the measured density in 32 chalcogenide glasses and films.", "g_per_cm3": 3.66}, "thermal_conductivity": {"method": "Calculated by the harmonic theory of Allen and Feldman, in r²SCAN+rVV10 without spin, by our plane-wave PAW DFT code. That relaxed the cell's atoms again at its volume, to 0.003 eV/Å, and found its force constants by perturbation theory, at 300 eV and Γ. They were interpolated to 4×4×4 wavevectors, with the long-ranged forces of the Born charges. A mode's diffusivity sums its couplings to the others by the heat flux, and we gave that sum's delta function a Gaussian's standard deviation of 0.53 meV, which is four spacings of the lower half of the modes. The modes have Bose–Einstein statistics, and the structure is frozen at every temperature. Anharmonicity, the long free paths of sound waves, any electrons' heat and a film's interfaces are left out.", "known_error": "It usually reads low, and it failed its check on changes. For about 35 chalcogenide glasses and films at room temperature, it gave a median of about 0.75 of the measured value, and 0.6 to 1.15 for eight in ten. Most bulk selenides read about 0.7, as did Ge₂Sb₂Te₅, the best-measured film, while one laboratory's films and two Te-rich glasses mostly read high. It followed the changes among bulk Ge–Ga–Se glasses, but among like tellurides it did worse than assuming none. Other temperatures are unchecked, and many such glasses soften or crystallise below 600 K.", "at_300_k_w_per_m_k": 0.172, "along_x_y_and_z_at_300_k_w_per_m_k": [0.139, 0.181, 0.194], "by_temperature_w_per_m_k": {"100 K": 0.14, "150 K": 0.155, "200 K": 0.163, "250 K": 0.168, "300 K": 0.172, "400 K": 0.175, "500 K": 0.177, "600 K": 0.178}}, "dielectric_response": {"method": "Perturbation theory in r²SCAN+rVV10 by our DFT code, on one shifted k-point, with the ions' part from the harmonic modes at Γ. One soft mode can dominate that part in a cell.", "known_error": "These weren't checked against measurements, and defect levels in a quenched cell's gap can inflate them. In 99 chalcogenide cells the electronic constant was a median 6% above that of a method in VASP, and the static one 9%. In this cell, the program warned that the k-points may be too few for this response.", "electronic_dielectric_constant": 6.49, "static_dielectric_constant": 8.14, "mean_born_charges_e": {"As": -0.11, "Se": -1.27, "Si": 1.92}}, "run_times": ["r²SCAN+rVV10 relaxation, perturbation theory with a field and Allen–Feldman sums in our DFT code (100 atoms): 860 s on 16 vCPUs (AMD EPYC)."]}